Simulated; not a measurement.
{"formula": "BaCa2Se3", "space_group": "P-3m1", "property": "spin–orbit splittings at the band edges", "method": {"name": "r²SCAN with spin–orbit coupling", "program": "dft", "known_error": "In our tests on 11 semiconductors with no atom heavier than tellurium, r²SCAN's split-off energies were typically 5% under the measured ones (in Carrier and Wei, arXiv:cond-mat/0403409), while its gaps are usually too narrow, and its spin splittings have had only one test against measurement (Sakano et al., arXiv:1205.3005)."}, "notes": ["The bands, and so the gap, were made self-consistent with spin–orbit coupling, with no atom moved.", "The crystal has an inversion, which with time reversal keeps every level twofold, so no band's spins are split.", "The remaining notes are on the crystal's structure and ground state.", "The gap in r²SCAN+rVV10 is typically 20 to 30% too narrow, by our tests."], "values": {"r²SCAN_gap_without_the_coupling_eV": 2.22, "r²SCAN_gap_with_the_coupling_eV": 2.11, "valence_top_at": "Γ", "conduction_bottom_at": "M", "valence_split_off_energy_eV": 0.4, "valence_spin_splitting_meV": 0, "valence_spin_splitting_coefficient_α_eV_Å": 0, "conduction_spin_splitting_meV": 0, "conduction_spin_splitting_coefficient_α_eV_Å": 0}, "structure": {"cell": {"a": 4.334, "c": 10.692}, "sites": [["Ba", "1a", 0, 0, 0], ["Ca", "2d", "1/3", "2/3", 0.3449], ["Se", "1b", 0, 0, 0.5], ["Se", "2d", "1/3", "2/3", 0.8091]], "relaxed_in": "r²SCAN+rVV10", "starting_structure": "a calculated one from the Open Quantum Materials Database"}, "ground_state": {"method": "r²SCAN+rVV10", "program": "dft", "energy_above_hull_meV_per_atom": 37, "magnetic_order": "none"}, "notes_on_the_results": {"notes": ["Without the coupling, the valence edge at Γ has three levels within 84 meV. With it, the second pair of levels there lies 63 meV lower than the first, and the third 439 meV lower. That fits one threefold level which the crystal field has split, with a split-off energy of 402 meV, though the levels' orbitals weren't examined.", "Without the coupling, the conduction edge isn't a threefold level that lies clear of the other bands, so it gets no split-off energy."]}, "run_times": {"this_property": ["r²SCAN single point, 2 runs (6 atoms): 7 s (81 k-points) and 7 s (243 k-points) on 4 vCPUs (AMD EPYC).", "r²SCAN single point with band energies, 2 runs (6 atoms, 81 k-points): 7 s (bands at 11 k-points) and 10 s (bands at 58 k-points) on 4 vCPUs (AMD EPYC).", "r²SCAN+SOC single point with band energies (6 atoms, 81 k-points, with a search for the band edges over many further k-points): 12 s on 16 vCPUs (AMD EPYC).", "Together these used 5.3 vCPU-minutes."]}}